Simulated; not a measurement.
{"formula": "MgTa2O6", "space_group": "P321", "property": "dielectric response", "method": {"name": "r²SCAN perturbation theory, at 0 K", "program": "dft", "known_error": "In our tests against measurements, in r²SCAN, electronic permittivities under 5, in transition metals' compounds, were typically 10% off (4 crystals), and static ones from 20 to 40 were 16% off (20, mostly measured at room temperature)."}, "notes": ["The indices and the reflectance, at normal incidence, hold well below the gap and above the vibrations, and the polarisability is by Clausius and Mossotti's relation. A single permittivity is a mean over directions, and the single index and the reflectance follow from the mean electronic permittivity. The principal indices are listed lowest first, and the birefringence is their spread.", "Tensors have x along a and y in the plane of a and b, and a Born tensor is that of the atom at its site's listed position, with a row for each direction of the field. An element's sites are numbered in the structure's order.", "The listed frequencies are harmonic, at Γ and transverse, with each degenerate set given once. Stability away from Γ wasn't calculated.", "The static permittivity is for a cell that keeps its shape, so it leaves out any part from a piezoelectric strain.", "The values leave out spin–orbit coupling.", "The remaining notes are on the crystal's structure and ground state.", "In a wide-gap oxide of Ti, V, Nb, Ta, Mo or W, the gap in r²SCAN is typically 0 to 15% below the measured edge of absorption, by our tests."], "caution": "Some of these results are doubtful; see the notes after them.", "structure": {"cell": {"a": 8.681, "c": 4.549}, "sites": [["Mg", "1a", 0, 0, 0], ["Mg", "2d", "1/3", "2/3", 0.4937], ["Ta", "3e", 0.636, 0, 0], ["Ta", "3f", 0.301, 0, 0.5], ["O", "6g", 0.1017, 0.5414, 0.7379], ["O", "6g", 0.1095, 0.8793, 0.7647], ["O", "6g", 0.2109, 0.779, 0.2584]], "relaxed_in": "r²SCAN", "starting_structure": "a calculated one from the Alexandria database"}, "values": {"static_permittivity": 34.1, "electronic_permittivity": 4.79, "ionic_permittivity": 29.3, "refractive_index": 2.19, "principal_refractive_indices": [2.147, 2.147, 2.272], "birefringence": 0.125, "reflectance_below_the_gap": 0.139, "electronic_polarisability_Å3_per_formula_unit": 13.2, "static_permittivity_tensor": [[21.7, 0, 0], [0, 21.7, 0], [0, 0, 58.7]], "electronic_permittivity_tensor": [[4.61, 0, 0], [0, 4.61, 0], [0, 0, 5.16]], "born_charges_e": [{"site": "Mg1", "mean": 2.27, "tensor": [[2.27, 0, 0], [0, 2.27, 0], [0, 0, 2.25]]}, {"site": "Mg2", "mean": 2.3, "tensor": [[2.41, 0.13, 0], [-0.13, 2.41, 0], [0, 0, 2.06]]}, {"site": "Ta1", "mean": 6.97, "tensor": [[6.63, 0, 0], [0, 6.39, -0.11], [0, -0.2, 7.88]]}, {"site": "Ta2", "mean": 6.96, "tensor": [[6.23, 0, 0], [0, 7.04, 0.21], [0, -0.1, 7.61]]}, {"site": "O1", "mean": -2.69, "tensor": [[-2.31, 0.66, 1.18], [0.87, -2.79, -1.24], [1.3, -1.47, -2.97]]}, {"site": "O2", "mean": -2.64, "tensor": [[-2.06, -0.72, 0.97], [-0.73, -2.91, 1.28], [0.99, 1.62, -2.96]]}, {"site": "O3", "mean": -2.77, "tensor": [[-2.09, -0.71, -0.81], [-0.57, -3.35, -1.56], [-0.8, -1.81, -2.88]]}], "infrared_active_frequencies_cm-1": [72, 122, 132, 148, 150, 153, 173, 198, 223, 249, 256, 259, 283, 295, 295, 317, 349, 350, 353, 371, 378, 390, 404, 409, 423, 425, 437, 451, 469, 480, 483, 523, 531, 589, 595, 639, 651, 702, 847, 854], "permittivity_that_each_adds": [2.83, 0.05, 0.06, 0.25, 2.69, 0.01, 7.4, 0.04, 1.92, 4.29, 0.07, 0.06, 3.38, 1.37, 0.0, 0.03, 0.03, 0.01, 0.14, 0.87, 0.01, 0.15, 0.03, 0.03, 0.01, 0.11, 0.0, 0.15, 0.84, 0.15, 0.4, 0.23, 0.43, 0.51, 0.33, 0.22, 0.15, 0.01, 0.0, 0.0], "other_optical_frequencies_cm-1": [104, 208, 240, 313, 359, 424, 463, 486, 528, 625, 682, 892], "highest_polar_longitudinal_frequency_cm-1": 854}, "measured": ["Measured on MgTa2O6 (P42/mnm): refractive index 2.07 (in the basal plane, direct focusing in a polarizing microscope).", "Measured on MgTa2O6 (P42/mnm): refractive index 2.18 (along c, direct focusing in a polarizing microscope).", "Measured on MgTa2O6 (P42/mnm): static permittivity 30.3 (ceramic, at microwave frequencies).", "Measured on MgTa2O6 (P42/mnm): static permittivity 28 (powder, microwave dielectric measurement)."], "ground_state": {"method": "r²SCAN", "program": "dft", "energy_above_hull_meV_per_atom": 20, "magnetic_order": "none"}, "notes_on_the_results": {"notes": ["The k-mesh may be coarse for the vibrations. It wasn't refined further, since a small error in their forces would change the static permittivity by under 4%.", "Of the 29.3 that the ions add to the mean permittivity, 7.40 comes from the vibration at 173 cm⁻¹ (kinetic energy 47% Ta and 46% O), 4.29 from that at 249 cm⁻¹ (84% O and 15% Ta) and 3.38 from that at 283 cm⁻¹ (84% O and 12% Ta). The lowest vibration that adds 0.1 or more is at 72 cm⁻¹ (96% Ta), and adds 2.83. The polar vibrations' mean frequency, weighted by what each adds and taken over inverse squares, is 162 cm⁻¹.", "The lowest optical vibration's kinetic energy is 96% Ta, and the highest one's 99% O.", "The remaining notes are on the crystal's structure and ground state.", "The crystal lies 20 meV per atom above another structure of this formula, one built by analogy with a form of CdTa₂O₆, in space group Pbcn.", "Another structure of this formula, a measured one (COD 2002433) in space group P4_2/mnm, lies 14 meV per atom below the crystal."]}, "run_times": {"this_property": ["r²SCAN DFPT Γ-point phonons, permittivity and Born charges with their ground state (27 atoms, 36 k-points, further k-points of its own for the field's response): 73 s on 16 vCPUs (AMD EPYC)."]}}